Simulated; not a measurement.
{"formula": "Sr4Hf3O10", "space_group": "Cmce", "property": "infrared spectrum", "method": {"name": "r²SCAN, from the harmonic vibrations at Γ and the Born charges", "program": "dft", "known_error": "In our tests of r²SCAN on 200 measured infrared and Raman lines of 41 crystals, half of the frequencies were within 1.6% and nine in ten within 7%, soft ones worst, but no intensity was compared with a measurement."}, "notes": ["By symmetry, the optical modes are 10Ag + 14B1g + 14B2g + 10B3g, seen in Raman spectra alone; 16B1u + 16B2u + 9B3u, seen in infrared spectra alone; and 10Au, seen in neither.", "Only a few kinds of bond are examined in naming a mode's motion, so it may also stretch others.", "The lines are at their harmonic, transverse frequencies, and a negative one is imaginary. Stability away from Γ wasn't calculated. Intensities are areas, averaged over directions and for a mole of the formula as it's written. A relative one has the largest as 100, and is null where symmetry forbids the line. Brackets give the direction of the field that is absorbed. Only the main shares of the kinetic energy are given.", "The values leave out spin–orbit coupling.", "The remaining notes are on the crystal's structure and ground state.", "The gap in r²SCAN is typically 20 to 30% too narrow, by our tests."], "caution": "Some of these results are doubtful; see the notes after them.", "structure": {"cell": {"a": 29.566, "b": 5.734, "c": 5.734}, "sites": [["Sr", "8d", 0.2943, 0, 0], ["Sr", "8d", 0.4303, 0, 0], ["Hf", "4a", 0, 0, 0], ["Hf", "8d", 0.141, 0, 0], ["O", "8d", 0.0702, 0, 0], ["O", "8d", 0.2114, 0, 0], ["O", "8f", 0, 0.195, 0.305], ["O", "16g", 0.1399, 0.2, 0.7]], "relaxed_in": "r²SCAN", "starting_structure": "a calculated one from the Alexandria database"}, "values": {"infrared_active_lines": 41, "strongest_line_cm-1": null, "as_calculated_for_the_unstable_structure": {"strongest_line_cm-1": 270, "its_intensity_km_per_mol": 3769, "total_intensity_km_per_mol": 17343, "highest_polar_longitudinal_frequency_cm-1": 734, "lines": [{"frequency_cm-1": -77, "symmetry": "B1g", "relative_intensity": null, "raman_active": true, "kinetic_energy": "O 77%, Sr 23%"}, {"frequency_cm-1": -52, "symmetry": "B2g", "relative_intensity": null, "raman_active": true, "kinetic_energy": "O 70%, Sr 30%"}, {"frequency_cm-1": -51, "symmetry": "B1u (∥ c)", "relative_intensity": 0, "raman_active": false, "kinetic_energy": "O 61%, Sr 38%"}, {"frequency_cm-1": 36, "symmetry": "B2u (∥ b)", "relative_intensity": 0, "raman_active": false, "kinetic_energy": "Sr 56%, O 38%"}, {"frequency_cm-1": 47, "symmetry": "B1u (∥ c)", "relative_intensity": 5, "raman_active": false, "kinetic_energy": "Sr 83%"}, {"frequency_cm-1": 51, "symmetry": "B1g", "relative_intensity": null, "raman_active": true, "kinetic_energy": "Sr 83%"}, {"frequency_cm-1": 57, "symmetry": "B2g", "relative_intensity": null, "raman_active": true, "kinetic_energy": "Sr 46%, Hf 45%"}, {"frequency_cm-1": 57, "symmetry": "B1g", "relative_intensity": null, "raman_active": true, "kinetic_energy": "Hf 47%, Sr 38%"}, {"frequency_cm-1": 59, "symmetry": "B2u (∥ b)", "relative_intensity": 4, "raman_active": false, "kinetic_energy": "Sr 78%"}, {"frequency_cm-1": 64, "symmetry": "B1u (∥ c)", "relative_intensity": 0, "raman_active": false, "kinetic_energy": "Sr 51%, Hf 33%, O 16%"}, {"frequency_cm-1": 68, "symmetry": "B2g", "relative_intensity": null, "raman_active": true, "kinetic_energy": "Sr 74%, O 18%"}, {"frequency_cm-1": 69, "symmetry": "B2u (∥ b)", "relative_intensity": 1, "raman_active": false, "kinetic_energy": "Sr 59%, Hf 23%, O 18%"}, {"frequency_cm-1": 81, "symmetry": "B1g", "relative_intensity": null, "raman_active": true, "kinetic_energy": "Sr 84%, O 16%"}, {"frequency_cm-1": 83, "symmetry": "B2g", "relative_intensity": null, "raman_active": true, "kinetic_energy": "Sr 89%"}, {"frequency_cm-1": 95, "symmetry": "B1u (∥ c)", "relative_intensity": 17, "raman_active": false, "kinetic_energy": "Sr 49%, Hf 28%, O 23%"}, {"frequency_cm-1": 95, "symmetry": "B2u (∥ b)", "relative_intensity": 19, "raman_active": false, "kinetic_energy": "Sr 46%, Hf 28%, O 25%"}, {"frequency_cm-1": 107, "symmetry": "B2g", "relative_intensity": null, "raman_active": true, "kinetic_energy": "Sr 56%, Hf 26%, O 18%"}, {"frequency_cm-1": 107, "symmetry": "B1g", "relative_intensity": null, "raman_active": true, "kinetic_energy": "Sr 57%, Hf 26%, O 18%"}, {"frequency_cm-1": 109, "symmetry": "B1u (∥ c)", "relative_intensity": 7, "raman_active": false, "kinetic_energy": "Sr 50%, Hf 36%"}, {"frequency_cm-1": 110, "symmetry": "B2u (∥ b)", "relative_intensity": 6, "raman_active": false, "kinetic_energy": "Sr 48%, Hf 39%"}, {"frequency_cm-1": 110, "symmetry": "Au", "relative_intensity": null, "raman_active": false, "kinetic_energy": "Sr 84%"}, {"frequency_cm-1": 122, "symmetry": "Ag", "relative_intensity": null, "raman_active": true, "kinetic_energy": "Hf 63%, Sr 20%, O 17%"}, {"frequency_cm-1": 124, "symmetry": "Au", "relative_intensity": null, "raman_active": false, "kinetic_energy": "Hf 74%, Sr 24%"}, {"frequency_cm-1": 128, "symmetry": "B3g", "relative_intensity": null, "raman_active": true, "kinetic_energy": "Sr 89%"}, {"frequency_cm-1": 130, "symmetry": "B1u (∥ c)", "relative_intensity": 0, "raman_active": false, "kinetic_energy": "Sr 46%, O 34%, Hf 20%"}, {"frequency_cm-1": 130, "symmetry": "B1g", "relative_intensity": null, "raman_active": true, "kinetic_energy": "O 56%, Hf 33%"}, {"frequency_cm-1": 138, "symmetry": "B2g", "relative_intensity": null, "raman_active": true, "kinetic_energy": "Sr 44%, O 40%, Hf 15%"}, {"frequency_cm-1": 140, "symmetry": "B3u (∥ a)", "relative_intensity": 0, "raman_active": false, "kinetic_energy": "Sr 55%, Hf 31%"}, {"frequency_cm-1": 141, "symmetry": "B1g", "relative_intensity": null, "raman_active": true, "kinetic_energy": "Sr 72%, O 26%"}, {"frequency_cm-1": 148, "symmetry": "B3g", "relative_intensity": null, "raman_active": true, "kinetic_energy": "Sr 69%, Hf 29%"}, {"frequency_cm-1": 149, "symmetry": "B2u (∥ b)", "relative_intensity": 0, "raman_active": false, "kinetic_energy": "O 49%, Hf 32%, Sr 19%"}, {"frequency_cm-1": 153, "symmetry": "B1u (∥ c)", "relative_intensity": 0, "raman_active": false, "kinetic_energy": "O 53%, Hf 41%"}, {"frequency_cm-1": 158, "symmetry": "B3u (∥ a)", "relative_intensity": 5, "raman_active": false, "kinetic_energy": "Sr 66%, Hf 30%"}, {"frequency_cm-1": 159, "symmetry": "Au", "relative_intensity": null, "raman_active": false, "kinetic_energy": "Sr 77%, Hf 18%"}, {"frequency_cm-1": 169, "symmetry": "Ag", "relative_intensity": null, "raman_active": true, "kinetic_energy": "Sr 74%, Hf 23%"}, {"frequency_cm-1": 170, "symmetry": "B2u (∥ b)", "relative_intensity": 3, "raman_active": false, "kinetic_energy": "Hf 46%, O 45%"}, {"frequency_cm-1": 172, "symmetry": "B2g", "relative_intensity": null, "raman_active": true, "kinetic_energy": "O 43%, Hf 31%, Sr 25%"}, {"frequency_cm-1": 175, "symmetry": "B1u (∥ c)", "relative_intensity": 21, "raman_active": false, "kinetic_energy": "O 59%, Hf 31%"}, {"frequency_cm-1": 176, "symmetry": "B2u (∥ b)", "relative_intensity": 18, "raman_active": false, "kinetic_energy": "O 64%, Hf 26%"}, {"frequency_cm-1": 177, "symmetry": "B3g", "relative_intensity": null, "raman_active": true, "kinetic_energy": "Hf 64%, Sr 33%"}, {"frequency_cm-1": 183, "symmetry": "Ag", "relative_intensity": null, "raman_active": true, "kinetic_energy": "Sr 74%, O 26%"}, {"frequency_cm-1": 185, "symmetry": "B3u (∥ a)", "relative_intensity": 2, "raman_active": false, "kinetic_energy": "Hf 49%, Sr 27%, O 23%"}, {"frequency_cm-1": 207, "symmetry": "B1g", "relative_intensity": null, "raman_active": true, "kinetic_energy": "O 72%, Hf 18%"}, {"frequency_cm-1": 208, "symmetry": "B2g", "relative_intensity": null, "raman_active": true, "kinetic_energy": "O 77%"}, {"frequency_cm-1": 209, "symmetry": "Au", "relative_intensity": null, "raman_active": false, "kinetic_energy": "Hf 96%"}, {"frequency_cm-1": 211, "symmetry": "B1u (∥ c)", "relative_intensity": 15, "raman_active": false, "kinetic_energy": "O 60%, Hf 31%"}, {"frequency_cm-1": 212, "symmetry": "B2u (∥ b)", "relative_intensity": 13, "raman_active": false, "kinetic_energy": "O 66%, Hf 23%"}, {"frequency_cm-1": 231, "symmetry": "Ag", "relative_intensity": null, "raman_active": true, "kinetic_energy": "O 72%, Sr 26%"}, {"frequency_cm-1": 234, "symmetry": "B3u (∥ a)", "relative_intensity": 0, "raman_active": false, "kinetic_energy": "O 79%"}, {"frequency_cm-1": 240, "symmetry": "B1u (∥ c)", "relative_intensity": 0, "raman_active": false, "kinetic_energy": "O 71%, Hf 21%"}, {"frequency_cm-1": 246, "symmetry": "B2u (∥ b)", "relative_intensity": 0, "raman_active": false, "kinetic_energy": "O 73%, Hf 18%"}, {"frequency_cm-1": 247, "symmetry": "Ag", "relative_intensity": null, "raman_active": true, "kinetic_energy": "O 97%"}, {"frequency_cm-1": 249, "symmetry": "B1g", "relative_intensity": null, "raman_active": true, "kinetic_energy": "O 79%"}, {"frequency_cm-1": 252, "symmetry": "B2g", "relative_intensity": null, "raman_active": true, "kinetic_energy": "O 88%"}, {"frequency_cm-1": 260, "symmetry": "B1u (∥ c)", "relative_intensity": 4, "raman_active": false, "kinetic_energy": "O 82%, Hf 15%"}, {"frequency_cm-1": 261, "symmetry": "B1g", "relative_intensity": null, "raman_active": true, "kinetic_energy": "O 90%"}, {"frequency_cm-1": 263, "symmetry": "B2u (∥ b)", "relative_intensity": 15, "raman_active": false, "kinetic_energy": "O 56%, Hf 44%"}, {"frequency_cm-1": 264, "symmetry": "Au", "relative_intensity": null, "raman_active": false, "kinetic_energy": "O 95%"}, {"frequency_cm-1": 264, "symmetry": "B1u (∥ c)", "relative_intensity": 29, "raman_active": false, "kinetic_energy": "O 58%, Hf 42%"}, {"frequency_cm-1": 266, "symmetry": "B2u (∥ b)", "relative_intensity": 19, "raman_active": false, "kinetic_energy": "O 75%, Hf 23%"}, {"frequency_cm-1": 266, "symmetry": "B2g", "relative_intensity": null, "raman_active": true, "kinetic_energy": "O 69%, Hf 30%"}, {"frequency_cm-1": 270, "symmetry": "B3u (∥ a)", "relative_intensity": 100, "raman_active": false, "kinetic_energy": "O 82%, Hf 18%"}, {"frequency_cm-1": 273, "symmetry": "B1g", "relative_intensity": null, "raman_active": true, "kinetic_energy": "O 47%, Hf 47%"}, {"frequency_cm-1": 274, "symmetry": "B3g", "relative_intensity": null, "raman_active": true, "kinetic_energy": "O 92%"}, {"frequency_cm-1": 275, "symmetry": "Au", "relative_intensity": null, "raman_active": false, "kinetic_energy": "O 93%"}, {"frequency_cm-1": 285, "symmetry": "B2g", "relative_intensity": null, "raman_active": true, "kinetic_energy": "O 67%, Hf 20%"}, {"frequency_cm-1": 298, "symmetry": "B1u (∥ c)", "relative_intensity": 0, "raman_active": false, "kinetic_energy": "O 51%, Hf 38%"}, {"frequency_cm-1": 312, "symmetry": "B2u (∥ b)", "relative_intensity": 0, "raman_active": false, "kinetic_energy": "O 59%, Hf 26%"}, {"frequency_cm-1": 337, "symmetry": "B1g", "relative_intensity": null, "raman_active": true, "kinetic_energy": "O 97%"}, {"frequency_cm-1": 345, "symmetry": "B2g", "relative_intensity": null, "raman_active": true, "kinetic_energy": "O 93%"}, {"frequency_cm-1": 374, "symmetry": "B1u (∥ c)", "relative_intensity": 0, "raman_active": false, "kinetic_energy": "O 96%"}, {"frequency_cm-1": 377, "symmetry": "B2u (∥ b)", "relative_intensity": 0, "raman_active": false, "kinetic_energy": "O 97%"}, {"frequency_cm-1": 394, "symmetry": "B1g", "relative_intensity": null, "raman_active": true, "kinetic_energy": "O 98%"}, {"frequency_cm-1": 395, "symmetry": "B2g", "relative_intensity": null, "raman_active": true, "kinetic_energy": "O 98%"}, {"frequency_cm-1": 424, "symmetry": "Ag", "relative_intensity": null, "raman_active": true, "kinetic_energy": "O 92%"}, {"frequency_cm-1": 426, "symmetry": "B3g", "relative_intensity": null, "raman_active": true, "kinetic_energy": "O 100%"}, {"frequency_cm-1": 431, "symmetry": "B3u (∥ a)", "relative_intensity": 0, "raman_active": false, "kinetic_energy": "O 88%"}, {"frequency_cm-1": 433, "symmetry": "Au", "relative_intensity": null, "raman_active": false, "kinetic_energy": "O 100%"}, {"frequency_cm-1": 444, "symmetry": "B3g", "relative_intensity": null, "raman_active": true, "kinetic_energy": "O 100%"}, {"frequency_cm-1": 491, "symmetry": "Au", "relative_intensity": null, "raman_active": false, "kinetic_energy": "O 98%", "motion": "stretches Hf–O"}, {"frequency_cm-1": 500, "symmetry": "B3g", "relative_intensity": null, "raman_active": true, "kinetic_energy": "O 98%", "motion": "stretches Hf–O"}, {"frequency_cm-1": 516, "symmetry": "B3u (∥ a)", "relative_intensity": 45, "raman_active": false, "kinetic_energy": "O 98%", "motion": "stretches Hf–O"}, {"frequency_cm-1": 535, "symmetry": "B2u (∥ b)", "relative_intensity": 9, "raman_active": false, "kinetic_energy": "O 99%", "motion": "stretches Hf–O"}, {"frequency_cm-1": 535, "symmetry": "B1u (∥ c)", "relative_intensity": 9, "raman_active": false, "kinetic_energy": "O 99%", "motion": "stretches Hf–O"}, {"frequency_cm-1": 553, "symmetry": "B1g", "relative_intensity": null, "raman_active": true, "kinetic_energy": "O 99%", "motion": "stretches Hf–O"}, {"frequency_cm-1": 553, "symmetry": "B2g", "relative_intensity": null, "raman_active": true, "kinetic_energy": "O 99%", "motion": "stretches Hf–O"}, {"frequency_cm-1": 554, "symmetry": "B1u (∥ c)", "relative_intensity": 45, "raman_active": false, "kinetic_energy": "O 99%", "motion": "stretches Hf–O"}, {"frequency_cm-1": 554, "symmetry": "B2u (∥ b)", "relative_intensity": 45, "raman_active": false, "kinetic_energy": "O 99%", "motion": "stretches Hf–O"}, {"frequency_cm-1": 560, "symmetry": "Au", "relative_intensity": null, "raman_active": false, "kinetic_energy": "O 99%", "motion": "stretches Hf–O"}, {"frequency_cm-1": 590, "symmetry": "B3g", "relative_intensity": null, "raman_active": true, "kinetic_energy": "O 100%", "motion": "stretches Hf–O"}, {"frequency_cm-1": 594, "symmetry": "Ag", "relative_intensity": null, "raman_active": true, "kinetic_energy": "O 95%", "motion": "stretches Hf–O"}, {"frequency_cm-1": 604, "symmetry": "Ag", "relative_intensity": null, "raman_active": true, "kinetic_energy": "O 100%", "motion": "stretches Hf–O"}, {"frequency_cm-1": 622, "symmetry": "B3u (∥ a)", "relative_intensity": 0, "raman_active": false, "kinetic_energy": "O 100%", "motion": "stretches Hf–O"}, {"frequency_cm-1": 622, "symmetry": "Ag", "relative_intensity": null, "raman_active": true, "kinetic_energy": "O 100%", "motion": "stretches Hf–O"}, {"frequency_cm-1": 705, "symmetry": "B3u (∥ a)", "relative_intensity": 5, "raman_active": false, "kinetic_energy": "O 96%", "motion": "stretches Hf–O"}, {"frequency_cm-1": 755, "symmetry": "Ag", "relative_intensity": null, "raman_active": true, "kinetic_energy": "O 98%", "motion": "stretches Hf–O"}, {"frequency_cm-1": 802, "symmetry": "B3g", "relative_intensity": null, "raman_active": true, "kinetic_energy": "O 100%", "motion": "stretches Hf–O"}, {"frequency_cm-1": 817, "symmetry": "Au", "relative_intensity": null, "raman_active": false, "kinetic_energy": "O 100%", "motion": "stretches Hf–O"}, {"frequency_cm-1": 824, "symmetry": "B3g", "relative_intensity": null, "raman_active": true, "kinetic_energy": "O 100%", "motion": "stretches Hf–O"}]}}, "ground_state": {"method": "r²SCAN", "program": "dft", "energy_above_hull_meV_per_atom": 10, "magnetic_order": "none"}, "notes_on_the_results": {"notes": ["No line or strength counts as a value, since the structure is unstable.", "The Born charges, as means over directions and each element's atoms, are 2.49 for Sr, 5.48 for Hf and −2.64 for O. A line's dipole needn't follow from the mean Born charges, since their principal values run from −4.37 to −1.82 for O.", "An imaginary frequency means that in r²SCAN the crystal would distort along that vibration. Moving the atoms along the vibration at 77i cm⁻¹ would lower the space group to P2_1/c.", "The remaining notes are on the crystal's structure and ground state.", "Learned potentials relaxed some other structures of this formula and put them higher, and DFT didn't calculate them, so one may still be lower."]}, "run_times": {"this_property": ["r²SCAN DFPT Γ-point phonons, permittivity and Born charges with their ground state (34 atoms, 20 k-points, further k-points of its own for the field's response): 1.8 min on 16 vCPUs (AMD EPYC)."]}}